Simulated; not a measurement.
{"formula": "Ac4ThP5", "space_group": "I4/m", "property": "plasma frequency and Fermi velocity", "method": {"name": "r²SCAN+rVV10", "program": "The DFT code and BoltzTraP2 26.3.1", "known_error": "In our tests on 28 metals, its plasma frequencies missed the measured ones by 13% in the median and were mostly too high, most of all in the magnets Fe and FeSn, at 1.7 and 2.6 times the measured."}, "notes": ["BoltzTraP2 interpolated the bands from 282 irreducible k-points. The sums over the Fermi surface are at 300 K, without spin–orbit coupling. The plasma frequency is Drude's, unscreened. All electrons are taken to have one mean free path λ, which isn't calculated. Correlations that make electrons heavier are left out."], "structure": {"cell": {"a": 9.781, "c": 6.188}, "sites": [["Ac", "8h", 0.1998, 0.402, 0], ["Th", "2a", 0, 0, 0], ["P", "2b", 0, 0, 0.5], ["P", "8h", 0.0954, 0.7136, 0]], "relaxed_in": "r²SCAN+rVV10", "starting_structure": "a calculated one from the Alexandria database"}, "values": {"plasma_frequency_eV": 2.77, "rms_fermi_velocity_1e5_m_per_s": 6.16, "resistivity_times_mean_free_path_1e-16_ohm_m2": 40.1, "lowest_plasma_frequency_eV": 2.68, "highest_plasma_frequency_eV": 2.93, "resistivity_times_mean_free_path_along_best_axis_1e-16_ohm_m2": 36.2, "resistivity_times_mean_free_path_along_worst_axis_1e-16_ohm_m2": 42.4}, "ground_state": {"method": "r²SCAN+rVV10", "program": "dft", "energy_above_hull_meV_per_atom": 9, "magnetic_order": "none"}, "notes_on_the_results": {"notes": ["The plasma frequency is 2.68 eV in the ab plane and 2.93 along c, with a root mean square of 2.77. On their own k-mesh, these sums have 0.23 states per eV and atom at the Fermi level.", "The resistivity times λ is 42.4 × 10⁻¹⁶ Ω m² in the ab plane and 36.2 along c, with a harmonic mean of 40.1."]}, "run_times": {"this_property": ["r²SCAN+rVV10 single point with band energies, 5 runs (10 atoms, 160 k-points): from 20 s (bands at 42 k-points) to 88 s (bands at 320 k-points) on 16 vCPUs (Intel Xeon), summing to 3.8 min.", "BoltzTraP2, band interpolation and Boltzmann transport, 3 runs (10 atoms, 5 bands): from 3 s (282 irreducible k-points) to 4 s (112 irreducible k-points) on 4 vCPUs (AMD EPYC), summing to 11 s.", "Together these used 61 vCPU-minutes."]}}